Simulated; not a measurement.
{"material": "amorphous Tm₀.₈Ta₀.₂O₁.₇ on monolayer MoS₂", "family": "amorphous insulators on monolayer channels", "design": {"channel": "MoS2", "host": "Tm", "guest": "Ta", "share": 0.2, "nitrogen": 0}, "what": "one periodic stack of partly crystallised Tm₀.₈Ta₀.₂O₁.₇ and monolayer MoS₂, with two interfaces", "formula": "Mo12Ta8Tm32H8O72S24", "method": "A stack is periodic, with one perfect trigonal prismatic sheet of 12 formula units between the two faces of a film of the insulator. The film was melted and quenched alone by the learned potential PET-MAD, with every mass set to 25 u, and four hydrogens on each face, which extra anions balance (two H₂O in an oxide). Restraints kept it within 21 Å, the anions apart, and each hydrogen on an anion near its face. That potential, with D3's dispersion, laid the sheet on the film and set the stack's height. Then r²SCAN+rVV10 relaxed its atoms for up to about eight steps at Γ, and r²SCAN at one other k-point lined up the sheet and the film's middle by the potentials at their atoms. The insulator's edges are medians over 6 cells of the glass alone, which PET-MAD quenched and r²SCAN relaxed. They are from PBE0 with 1/ε∞ of exact exchange, in one snapshot of PET-MAD's zero-point and 300 K vibrations. The sheet is cut from the 2H crystal, as r²SCAN+rVV10 relaxes that. Its edges are the free sheet's in HSE06, each moved as spin–orbit coupling moves r²SCAN's. The code is our DFT code, but for the crystal, the spin–orbit shifts and the glass's ε∞, which are VASP's.", "check_against_measurements": {"summary": "This method failed its check, against 20 barriers for holes by photoemission on MoS₂ and WS₂ of one or more layers. A change of insulator was 1.31 eV off (root mean square), where 0.5 was allowed and predicting no change gives 1.28. The values were 1.0 eV off, and the worst, one each of TiO₂ and ZnO, 2.5 eV. Three changes of channel on silica were 0.95 eV off, against 0.57. Six conduction edges by internal photoemission were from 0.4 eV too low to 1.4 eV too high. These figures are from before hydrogen was tethered to the anions in the melt. The channel's gap, which the barrier for electrons subtracts, is unchecked, as are the density, the permittivity and the bonds.", "properties": {}}, "known_limit": "Where our DFT code holds a lanthanide's 4f shell in the core, it uses pslibrary's PAW files with an added f projector. That projector was set by agreement with VASP, so a repeat in VASP isn't wholly independent.", "caveats": ["The barriers rest on the dipoles of the film's faces, which the potential and the assumed amount of hydrogen set, and the standard errors leave that out. The potential feels no long-range field, and nothing keeps a film unpolarised. So a stack's barriers are for the film's middle, between faces whose own can differ by 2 eV. An insulator that is grown on a sheet may meet it quite differently, and its screening of the sheet's gap isn't included.", "A stack has a gap if r²SCAN gives it over 0.3 eV at its one k-point. The others are averaged in, and the mean is unsound if they are the majority.", "The learned potential treated Tm as Lu. DFT has Tm with its 4f shell in the core, so the edges leave out any 4f levels.", "By our own rule, a cell is partly crystallised if its cations' strongest Bragg peak is over half a perfect crystal's. Glassy ones have 0.15 to 0.4 of it, and some lie between.", "The hybrid's gaps of these glasses can miss those of real films by about 2 eV either way. Silica's is 9.9 eV against a measured 8.9 (Afanas'ev and Stesmans, 2000).", "The quick quench leaves defects in some films, such as molecules of water, or silicon with under four anions."], "this_stack": {"electron_barrier_ev": 3.426, "hole_barrier_ev": 0.333, "r2scan_gap_at_one_k_point_ev": 1.336}, "mean_of_all_stacks": {"electron_barrier_ev": 3.018, "hole_barrier_ev": 0.741, "percent_with_a_gap": 100.0}, "partly_crystallised": true, "strongest_bragg_peak_of_the_cations": 0.68, "closest_pair_across_without_hydrogen": {"atoms": "S–O", "angstrom": 2.99}, "hydrogens_on_no_anion": 0, "oxygens_with_two_or_more_hydrogens": 0, "quench_ps": 15.3, "structure_from_learned_potential": {"lattice_angstrom": [[11.0, 0.0, 0.0], [-5.5, 9.526, 0.0], [0.0, 0.0, 23.254]], "sites_fractional": [["Mo", 0.1491, 0.6455, 0.0577], ["S", 0.8162, 0.3123, 0.9911], ["S", 0.8163, 0.314, 0.1249], ["Mo", 0.3146, 0.9783, 0.0576], ["S", 0.9824, 0.6461, 0.9907], ["S", 0.982, 0.6455, 0.1238], ["Mo", 0.146, 0.1443, 0.0568], ["S", 0.8149, 0.8135, 0.9911], ["S", 0.8151, 0.8129, 0.125], ["Mo", 0.3149, 0.4803, 0.0575], ["S", 0.9805, 0.1459, 0.9901], ["S", 0.9825, 0.146, 0.1249], ["Mo", 0.4823, 0.8128, 0.0586], ["S", 0.1479, 0.4787, 0.991], ["S", 0.149, 0.4804, 0.1248], ["Mo", 0.4817, 0.3124, 0.0569], ["S", 0.1482, 0.9783, 0.9907], ["S", 0.1487, 0.9798, 0.1245], ["Mo", 0.6484, 0.6478, 0.0578], ["S", 0.3146, 0.3128, 0.9903], ["S", 0.3129, 0.31, 0.1224], ["Mo", 0.8158, 0.9798, 0.0583], ["S", 0.4824, 0.6474, 0.9911], ["S", 0.4818, 0.6461, 0.1251], ["Mo", 0.6494, 0.1458, 0.0584], ["S", 0.3157, 0.8118, 0.9915], ["S", 0.3148, 0.8128, 0.1249], ["Mo", 0.8159, 0.4793, 0.0573], ["S", 0.4828, 0.1454, 0.9909], ["S", 0.4805, 0.1456, 0.124], ["Mo", 0.9815, 0.8126, 0.0578], ["S", 0.6491, 0.4809, 0.9906], ["S", 0.6485, 0.4808, 0.1237], ["Mo", 0.9829, 0.3124, 0.0581], ["S", 0.6489, 0.9793, 0.9918], ["S", 0.6493, 0.9799, 0.1257], ["O", 0.8218, 0.9927, 0.4848], ["O", 0.181, 0.0574, 0.7101], ["Ta", 0.1353, 0.9038, 0.5737], ["O", 0.6109, 0.4885, 0.4038], ["Tm", 0.7705, 0.6955, 0.4261], ["Tm", 0.6357, 0.8268, 0.7568], ["Tm", 0.5589, 0.4972, 0.5387], ["O", 0.3465, 0.4829, 0.3725], ["O", 0.804, 0.2276, 0.4557], ["O", 0.7857, 0.5576, 0.4931], ["O", 0.6058, 0.6493, 0.2855], ["O", 0.0876, 0.2987, 0.6055], ["Ta", 0.6314, 0.271, 0.6429], ["Tm", 0.6543, 0.9979, 0.4338], ["O", 0.0064, 0.9112, 0.5085], ["Tm", 0.9727, 0.9959, 0.6708], ["O", 0.6335, 0.7819, 0.3892], ["O", 0.3789, 0.4511, 0.4883], ["O", 0.8598, 0.2805, 0.7573], ["Tm", 0.3531, 0.1789, 0.2652], ["O", 0.1174, 0.5083, 0.7398], ["Tm", 0.1793, 0.7394, 0.45], ["O", 0.9993, 0.207, 0.3685], ["O", 0.6972, 0.388, 0.7131], ["O", 0.0914, 0.7243, 0.5362], ["O", 0.1245, 0.0905, 0.2813], ["O", 0.5196, 0.2924, 0.4932], ["Tm", 0.2492, 0.2701, 0.6508], ["Ta", 0.6499, 0.8296, 0.311], ["Ta", 0.2882, 0.7492, 0.8197], ["O", 0.5537, 0.9803, 0.5224], ["Tm", 0.5186, 0.397, 0.7579], ["O", 0.1348, 0.336, 0.2569], ["O", 0.8469, 0.0099, 0.6047], ["O", 0.4387, 0.2459, 0.671], ["O", 0.3428, 0.691, 0.6178], ["Tm", 0.4885, 0.9198, 0.6172], ["O", 0.4366, 0.4459, 0.8324], ["O", 0.627, 0.6974, 0.4944], ["Ta", 0.4725, 0.0983, 0.501], ["O", 0.4516, 0.2773, 0.3381], ["O", 0.0925, 0.2751, 0.8391], ["O", 0.0154, 0.7272, 0.2551], ["Tm", 0.4299, 0.636, 0.44], ["O", 0.9896, 0.404, 0.5239], ["Tm", 0.3349, 0.5421, 0.2893], ["O", 0.715, 0.3854, 0.8253], ["O", 0.7659, 0.3771, 0.3394], ["Tm", 0.7944, 0.8369, 0.553], ["Tm", 0.8911, 0.1806, 0.5445], ["Tm", 0.6518, 0.1764, 0.2966], ["O", 0.1935, 0.6125, 0.3129], ["Tm", 0.6335, 0.4768, 0.3121], ["O", 0.858, 0.9268, 0.7465], ["O", 0.4367, 0.1657, 0.7798], ["O", 0.3809, 0.4519, 0.6007], ["O", 0.1612, 0.0769, 0.5974], ["Tm", 0.9877, 0.5812, 0.3287], ["O", 0.8461, 0.1955, 0.264], ["O", 0.6943, 0.0169, 0.803], ["Tm", 0.9167, 0.5282, 0.5557], ["O", 0.3527, 0.4236, 0.7196], ["O", 0.6477, 0.0021, 0.3403], ["Tm", 0.0369, 0.3778, 0.4365], ["O", 0.8457, 0.9471, 0.2853], ["O", 0.2693, 0.9056, 0.6322], ["Ta", 0.3443, 0.053, 0.7163], ["O", 0.0456, 0.2002, 0.7102], ["O", 0.3941, 0.6985, 0.7639], ["O", 0.2807, 0.9665, 0.506], ["Tm", 0.6443, 0.171, 0.7813], ["Tm", 0.1747, 0.6887, 0.6815], ["O", 0.9284, 0.9147, 0.3945], ["Tm", 0.7274, 0.3743, 0.4317], ["O", 0.2833, 0.6086, 0.8634], ["O", 0.3996, 0.4, 0.2434], ["Ta", 0.0272, 0.0492, 0.4525], ["O", 0.097, 0.6834, 0.8256], ["O", 0.6584, 0.6636, 0.6091], ["O", 0.2064, 0.1185, 0.4252], ["O", 0.2937, 0.8721, 0.7462], ["Tm", 0.4758, 0.6194, 0.6616], ["O", 0.8411, 0.6624, 0.3423], ["O", 0.056, 0.5292, 0.623], ["Tm", 0.9196, 0.1282, 0.7863], ["Tm", 0.9827, 0.3409, 0.6743], ["O", 0.6328, 0.619, 0.7286], ["Ta", 0.9809, 0.1572, 0.2926], ["O", 0.4094, 0.9255, 0.8583], ["O", 0.5999, 0.3136, 0.2416], ["O", 0.5888, 0.8493, 0.6736], ["O", 0.2253, 0.5774, 0.4738], ["O", 0.7062, 0.4476, 0.6029], ["O", 0.9553, 0.806, 0.6166], ["O", 0.5138, 0.1438, 0.5838], ["O", 0.4687, 0.7762, 0.2802], ["O", 0.0668, 0.2248, 0.4862], ["O", 0.9657, 0.6438, 0.7119], ["O", 0.5473, 0.0872, 0.6926], ["Tm", 0.9349, 0.5103, 0.7804], ["O", 0.9807, 0.5354, 0.4185], ["Tm", 0.7822, 0.6177, 0.6709], ["O", 0.5419, 0.1206, 0.4258], ["Tm", 0.3407, 0.8418, 0.3284], ["O", 0.1401, 0.8082, 0.3658], ["Tm", 0.2624, 0.4643, 0.794], ["Tm", 0.0093, 0.8735, 0.3169], ["O", 0.4213, 0.0338, 0.2817], ["O", 0.7884, 0.251, 0.6218], ["O", 0.3963, 0.8182, 0.4152], ["Tm", 0.2123, 0.4945, 0.5612], ["Tm", 0.3849, 0.3273, 0.417], ["H", 0.4581, 0.4444, 0.2105], ["H", 0.6327, 0.3421, 0.2031], ["H", 0.0655, 0.7362, 0.2202], ["H", 0.1919, 0.3171, 0.2307], ["H", 0.7015, 0.392, 0.8658], ["H", 0.1013, 0.2761, 0.8803], ["H", 0.4412, 0.9285, 0.8965], ["H", 0.456, 0.4567, 0.8728]]}, "structure_after_r2scan": {"lattice_angstrom": [[11.0, 0.0, 0.0], [-5.5, 9.526, 0.0], [0.0, 0.0, 23.254]], "sites_fractional": [["Mo", 0.0699, 0.5992, 0.0505], ["S", 0.7362, 0.2648, 0.9831], ["S", 0.7383, 0.2666, 0.1171], ["Mo", 0.2365, 0.9327, 0.0512], ["S", 0.904, 0.5998, 0.9829], ["S", 0.9029, 0.5985, 0.1177], ["Mo", 0.0693, 0.0985, 0.0501], ["S", 0.7365, 0.7663, 0.9837], ["S", 0.7372, 0.7663, 0.1184], ["Mo", 0.2366, 0.433, 0.0507], ["S", 0.9028, 0.0986, 0.9831], ["S", 0.9045, 0.1001, 0.118], ["Mo", 0.403, 0.7656, 0.0514], ["S", 0.0709, 0.4335, 0.9829], ["S", 0.0698, 0.4327, 0.1178], ["Mo", 0.4028, 0.2658, 0.0505], ["S", 0.0703, 0.9316, 0.9834], ["S", 0.0691, 0.9324, 0.1181], ["Mo", 0.57, 0.6002, 0.051], ["S", 0.2364, 0.2662, 0.9832], ["S", 0.2349, 0.2644, 0.1173], ["Mo", 0.7372, 0.9329, 0.0512], ["S", 0.4038, 0.5999, 0.984], ["S", 0.4027, 0.599, 0.1187], ["Mo", 0.5696, 0.0995, 0.0512], ["S", 0.2371, 0.7664, 0.9839], ["S", 0.2357, 0.7654, 0.1184], ["Mo", 0.7376, 0.4329, 0.0499], ["S", 0.403, 0.0989, 0.9839], ["S", 0.4028, 0.1003, 0.1187], ["Mo", 0.9032, 0.7655, 0.0507], ["S", 0.5697, 0.4333, 0.9833], ["S", 0.5712, 0.4331, 0.1167], ["Mo", 0.9043, 0.2662, 0.0502], ["S", 0.5701, 0.9323, 0.9847], ["S", 0.5702, 0.9329, 0.1185], ["O", 0.8472, 0.0036, 0.485], ["O", 0.2001, 0.0749, 0.7134], ["Ta", 0.1647, 0.925, 0.5745], ["O", 0.6451, 0.504, 0.403], ["Tm", 0.7966, 0.7143, 0.4261], ["Tm", 0.656, 0.839, 0.762], ["Tm", 0.5831, 0.5125, 0.5404], ["O", 0.3741, 0.4859, 0.3708], ["O", 0.8293, 0.2376, 0.4529], ["O", 0.8157, 0.5876, 0.4965], ["O", 0.6187, 0.6509, 0.2828], ["O", 0.104, 0.3164, 0.6086], ["Ta", 0.6493, 0.2861, 0.645], ["Tm", 0.6773, 0.0036, 0.4347], ["O", 0.0395, 0.9327, 0.5093], ["Tm", 0.9916, 0.0086, 0.6734], ["O", 0.6562, 0.7884, 0.3867], ["O", 0.412, 0.4562, 0.4854], ["O", 0.8792, 0.2956, 0.7634], ["Tm", 0.3741, 0.1898, 0.2646], ["O", 0.1329, 0.5244, 0.7439], ["Tm", 0.2075, 0.7516, 0.4531], ["O", 0.0244, 0.2054, 0.3747], ["O", 0.7197, 0.406, 0.7161], ["O", 0.1278, 0.7431, 0.5403], ["O", 0.1454, 0.1043, 0.2811], ["O", 0.5624, 0.3125, 0.4936], ["Tm", 0.2676, 0.2882, 0.652], ["Ta", 0.6672, 0.8347, 0.3084], ["Ta", 0.3077, 0.769, 0.824], ["O", 0.5959, 0.0103, 0.5249], ["Tm", 0.5377, 0.4098, 0.7603], ["O", 0.1449, 0.3443, 0.2583], ["O", 0.8667, 0.02, 0.6056], ["O", 0.4595, 0.263, 0.6742], ["O", 0.3652, 0.7134, 0.6224], ["Tm", 0.5189, 0.9423, 0.621], ["O", 0.4542, 0.4604, 0.8349], ["O", 0.6481, 0.7122, 0.4949], ["Ta", 0.506, 0.1169, 0.5008], ["O", 0.4913, 0.2885, 0.335], ["O", 0.116, 0.2926, 0.8426], ["O", 0.0547, 0.7453, 0.2544], ["Tm", 0.4527, 0.6397, 0.4398], ["O", 0.9999, 0.4193, 0.5258], ["Tm", 0.3567, 0.5457, 0.2884], ["O", 0.7273, 0.3998, 0.8281], ["O", 0.7989, 0.3998, 0.3425], ["Tm", 0.8228, 0.8492, 0.5533], ["Tm", 0.9068, 0.192, 0.5466], ["Tm", 0.6545, 0.1875, 0.3115], ["O", 0.2233, 0.6223, 0.3178], ["Tm", 0.6721, 0.496, 0.3126], ["O", 0.8774, 0.9419, 0.7502], ["O", 0.455, 0.1792, 0.7823], ["O", 0.3978, 0.4723, 0.6011], ["O", 0.1806, 0.0923, 0.6013], ["Tm", 0.0188, 0.5965, 0.3304], ["O", 0.8575, 0.2046, 0.2771], ["O", 0.7136, 0.0307, 0.8087], ["Tm", 0.9419, 0.5546, 0.5604], ["O", 0.3728, 0.4416, 0.7216], ["O", 0.6422, 0.9927, 0.34], ["Tm", 0.0621, 0.3887, 0.4395], ["O", 0.8637, 0.9581, 0.2863], ["O", 0.296, 0.9291, 0.6374], ["Ta", 0.3612, 0.0665, 0.7179], ["O", 0.0625, 0.2139, 0.7128], ["O", 0.4087, 0.7162, 0.7662], ["O", 0.3135, 0.9883, 0.5098], ["Tm", 0.661, 0.1834, 0.7839], ["Tm", 0.1991, 0.7087, 0.6858], ["O", 0.9567, 0.9276, 0.3955], ["Tm", 0.7703, 0.4022, 0.4358], ["O", 0.3094, 0.6287, 0.8666], ["O", 0.3971, 0.3947, 0.2323], ["Ta", 0.0538, 0.0693, 0.4524], ["O", 0.1159, 0.6976, 0.8327], ["O", 0.6816, 0.6798, 0.6116], ["O", 0.2326, 0.1335, 0.425], ["O", 0.3069, 0.8877, 0.7522], ["Tm", 0.4984, 0.6366, 0.6635], ["O", 0.8727, 0.6827, 0.3404], ["O", 0.076, 0.5462, 0.6279], ["Tm", 0.9409, 0.1436, 0.7901], ["Tm", 0.9973, 0.3548, 0.6782], ["O", 0.6527, 0.6345, 0.7321], ["Ta", 0.9972, 0.1664, 0.297], ["O", 0.4337, 0.9429, 0.8636], ["O", 0.6235, 0.3217, 0.241], ["O", 0.6117, 0.8673, 0.679], ["O", 0.2484, 0.5838, 0.4765], ["O", 0.7289, 0.4639, 0.6056], ["O", 0.9809, 0.8172, 0.6166], ["O", 0.5352, 0.1612, 0.5855], ["O", 0.4861, 0.7789, 0.2759], ["O", 0.0884, 0.2389, 0.4909], ["O", 0.9881, 0.6637, 0.7169], ["O", 0.566, 0.102, 0.6959], ["Tm", 0.9516, 0.5269, 0.7845], ["O", 0.0088, 0.5526, 0.4212], ["Tm", 0.8035, 0.6322, 0.6745], ["O", 0.5646, 0.1303, 0.4229], ["Tm", 0.3757, 0.854, 0.3318], ["O", 0.1712, 0.8205, 0.3677], ["Tm", 0.2813, 0.4836, 0.7952], ["Tm", 0.0453, 0.8904, 0.3197], ["O", 0.4334, 0.0391, 0.2822], ["O", 0.8031, 0.2586, 0.6264], ["O", 0.4246, 0.8285, 0.4214], ["Tm", 0.2258, 0.5164, 0.5668], ["Tm", 0.4198, 0.3366, 0.4157], ["H", 0.4782, 0.4489, 0.2084], ["H", 0.6745, 0.3323, 0.2059], ["H", 0.1282, 0.7655, 0.2271], ["H", 0.2027, 0.3226, 0.2334], ["H", 0.7096, 0.4068, 0.8681], ["H", 0.146, 0.2885, 0.8811], ["H", 0.5068, 0.9438, 0.8868], ["H", 0.4744, 0.4728, 0.8753]]}, "definitions": "The barrier for holes is the channel's valence edge less the insulator's, and that for electrons is the insulator's conduction edge less the channel's. By our own rule, the glass's valence edge passes over one filled level for every 20 anions, which in oxides usually puts it 0.2 to 0.7 eV under the highest, and with nitrogen can put it further. Its conduction edge passes over up to as many empty levels that are spread over fewer than ten atoms.", "run_times": ["r²SCAN and HSE06 on the channel in our DFT code, 2 runs (3 to 12 atoms): 8 to 30 s each on 16 vCPUs (AMD EPYC, Intel Xeon).", "melt, quench and vibrations of the glass with PET-MAD, 6 runs (97 atoms): 732 to 1,465 s each on 4 vCPUs (AMD EPYC, Intel Xeon).", "r²SCAN relaxation of the glass in our DFT code, 6 runs (97 atoms): 130 to 481 s each on 16 vCPUs (AMD EPYC, Intel Xeon).", "levels of the glass in our DFT code, once with HSE06 and twice with dielectric-dependent PBE0, 6 runs (97 atoms): 181 to 296 s each on 16 vCPUs (AMD EPYC).", "melt and quench of the film with PET-MAD, 16 runs (120 atoms): 711 to 1,988 s each on 4 vCPUs (AMD EPYC, Intel Xeon).", "relaxation of the sheet on the film with PET-MAD and D3, 16 runs (156 atoms): 234 to 1,237 s each on 4 vCPUs (AMD EPYC, Intel Xeon).", "r²SCAN+rVV10 relaxation of the stack in our DFT code, 16 runs (156 atoms): 74 to 177 s each on 16 vCPUs (AMD EPYC, Intel Xeon)."]}